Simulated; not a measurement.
{"formula": "FeBe5", "space_group": "F-43m", "property": "orbital make-up of the electronic states", "method": {"name": "r²SCAN, with Löwdin's projections of the states", "program": "our DFT code", "known_error": "In our tests on 61 crystals, our DFT code and VASP agreed within 0.05 eV on a centre and 1 point on a share nine times in ten, but another choice of orbitals often changes a share by 10 to 60% of itself, and typically moves a centre by 0.1 eV, or by 0.3 for an early metal's d and 0.7 for a metal's p."}, "notes": ["Our DFT code projects the states on free atoms' orbitals, made orthogonal by Löwdin's method, and our own script averages over energy, so counts and shares are approximate.", "A shell's centre is the mean energy of the middle 80% of its filled states, over all its element's atoms, and its marks are the means around their 10% and 90% points. Its count includes its share of the bonds, so a formally empty shell has one too.", "Energies are from the Fermi level, and states are counted down to −12 eV. A shell may have gaps between its marks, so its centre is a mean and needn't be a level. Weight in a distant band can pull a mark far out, and the centre too.", "Densities of states are of both spins, and are converged to about 5%, except beside narrow peaks and in dips. Those at the Fermi level are averaged over about 0.1 eV, so beside a steep edge they take in its tail.", "The remaining notes are on the crystal's structure and ground state.", "A real form can lie above another if it is made at high pressure or temperature. DFT can also misrank two forms, as r²SCAN puts rutile above anatase, and hcp Co above bcc.", "r²SCAN puts the magnetic metals Cr, Fe and Co too low in energy beside many of their compounds, so one that has been made can seem unstable, most of all where that element is among its competing phases.", "r²SCAN can give a metal moments that are too large, or that the real one lacks, and can choose the wrong order."], "caution": "Some of these results are doubtful; see the notes after them.", "structure": {"cell": {"a": 5.871}, "sites": [["Fe", "4a", 0, 0, 0], ["Be", "4c", 0.25, 0.25, 0.25], ["Be", "16e", 0.6256, 0.6256, 0.6256]], "relaxed_in": "r²SCAN", "starting_structure": "a calculated one from the Materials Project"}, "values": {"filled_shells": {"Fe 3d": {"electrons_per_atom": 6.7, "centre_eV": -2.4, "lower_mark_eV": -4.4, "upper_mark_eV": -0.6}}, "states_at_the_fermi_level_per_eV_per_atom": 0.33, "mean_states_per_eV_per_atom_in_ranges_from_the_fermi_level": {"−1.5 to 0 eV": 0.39, "−0.3 to 0 eV": 0.29, "0 to 0.3 eV": 0.52, "0 to 1.5 eV": 0.23}, "shares_at_the_fermi_level_percent": {"Fe 3d": 60, "the rest": 40}, "states_at_the_fermi_level_per_eV_per_atom_of_its_element": {"Fe 3d": 1.19}}, "ground_state": {"method": "r²SCAN", "program": "our DFT code", "energy_above_hull_meV_per_atom": 77, "magnetic_order": "antiferromagnetic"}, "notes_on_the_results": {"notes": ["Within 1.5 eV of the Fermi level the density of states, per eV and atom and averaged over about 0.1 eV, is highest (0.58) at +0.20 eV. It stays above half of that from −0.23 to +0.62 eV. Unaveraged, it is under 0.002, as in a gap or a very light band, from about +1.02 to +1.27 eV.", "The rest of the states lies in shells that aren't named, such as most elements' outer s, or in no orbital, as between the atoms. At the Fermi level it is so large that the named shells are a poor description. Most metals' empty p shells aren't projected on, so their neighbours' counts and shares take in part of that weight.", "The remaining notes are on the crystal's structure and ground state.", "Another structure of this formula, one from Alexandria in space group Cmmm, lies 29 meV per atom below the crystal.", "In its magnetic order, a distortion strains the crystal by up to 0.3% and shifts atoms by up to 0.02 Å, which is averaged out in the structure that is given."]}, "run_times": {"this_property": ["Our DFT code, r²SCAN single point with density of states (24 atoms, 7×7×7 k-mesh, 13×13×13 k-mesh for the density of states, spin-polarised): 85 s on 16 vCPUs (AMD EPYC)."]}}